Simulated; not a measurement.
{"formula": "Sr3Mn2O6", "space_group": "I4/mmm", "property": "orbital make-up of the electronic states", "method": {"name": "r²SCAN+U (U = 1.7 eV on Mn), with Löwdin's projections of the states", "program": "our DFT code", "known_error": "In our tests on eleven compounds of Cr to Ni, VASP's U, which acts on other orbitals than our DFT code's, gave the d states 1 to 9 points more of the valence edge, in one made the lowest empty state another band's, and moved the d states' centre up by up to 0.4 eV and the anion's p down by up to 0.6 in the five where those were compared, while another choice of orbitals often changes a share by 10 to 60% of itself."}, "notes": ["Our DFT code projects the states on free atoms' orbitals, made orthogonal by Löwdin's method, and our own script averages over energy, so counts and shares are approximate.", "A shell's centre is the mean energy of the middle 80% of its filled states, over all its element's atoms, and its marks are the means around their 10% and 90% points. Its count includes its share of the bonds, so a formally empty shell has one too.", "What a shell has below the lowest energy that is counted, as in the 2s bands of N, O and F, is left out, so its count can be short.", "Energies are from the valence-band top, and states are counted down to −12 eV. A shell may have gaps between its marks, so its centre is a mean and needn't be a level. Weight in a distant band can pull a mark far out, and the centre too.", "The U lowers the filled states of the shell that it acts on and raises the empty ones, so these figures depend on its size.", "The shares of the highest filled and the lowest empty state are means over any states that are degenerate with them. Those within 0.3 eV can differ, since a flatter band nearby can outweigh that state.", "The rest of the states lies in shells that aren't named, such as most elements' outer s, or in no orbital, as between the atoms. Most metals' empty p shells aren't projected on, so their neighbours' counts and shares take in part of that weight.", "The empty d shell of Sr is projected on for the shares, and not for the counts.", "The d shell of Sr is wide enough to take in part of the neighbours' states, so its weight in the filled states can be too high.", "The remaining notes are on the crystal's structure and ground state.", "In our tests on oxides, the gap in r²SCAN with a U missed measured ones by 0.5 eV on average, and was about as often too wide as too narrow.", "r²SCAN+U can choose the wrong magnetic order, or give one to a crystal that really has none."], "caution": "The crystal's structure or ground state is in some doubt; see the notes after the results.", "values": {"filled_shells": {"Mn 3d": {"electrons_per_atom": 5.0, "centre_eV": -3.85, "lower_mark_eV": -5.6, "upper_mark_eV": -1.0}, "O 2p": {"electrons_per_atom": 5.2, "centre_eV": -2.73, "lower_mark_eV": -5.3, "upper_mark_eV": -1.0}}, "shares_within_0.3_eV_of_the_valence_band_top_percent": {"O 2p": 59, "Mn 3d": 32, "Sr 4d": 4, "the rest": 5}, "shares_within_0.3_eV_of_the_conduction_band_bottom_percent": {"Mn 3d": 71, "O 2p": 20, "Sr 4d": 1, "the rest": 8}, "shares_of_the_highest_filled_state_percent": {"O 2p": 61, "Mn 3d": 32, "Sr 4d": 1, "the rest": 5}, "shares_of_the_lowest_empty_state_percent": {"Mn 3d": 77, "O 2p": 14, "Sr 4d": 1, "the rest": 8}}, "structure": {"cell": {"a": 3.807, "c": 20.427}, "sites": [["Sr", "2a", 0, 0, 0], ["Sr", "4e", 0, 0, 0.1843], ["Mn", "4e", 0, 0, 0.4029], ["O", "4e", 0, 0, 0.3045], ["O", "8g", 0, 0.5, 0.0839]], "relaxed_in": "r²SCAN+U (U = 1.7 eV on Mn)", "starting_structure": "a calculated one from the Alexandria database"}, "ground_state": {"method": "r²SCAN+U", "program": "our DFT code", "energy_above_hull_meV_per_atom": 27, "magnetic_order": "antiferromagnetic"}, "notes_on_the_results": {"notes": ["The remaining notes are on the crystal's structure and ground state.", "Another structure of this formula, one built by analogy with a form of Sr₃Co₂O₆, in space group R-3c, lies 23 meV per atom below the crystal.", "In rougher runs, whose k-points may differ, another magnetic order lies only 1.7 meV per Mn above the one that is given, and has a gap in r²SCAN+U that is about 0.8 eV narrower.", "The electrons with a U may settle in several states, and this is the lowest that a search found in this cell."]}, "run_times": {"this_property": ["Our DFT code, r²SCAN+U single point with density of states, 2 runs (22 atoms, 5×5×5 k-mesh, 11×11×11 k-mesh for the density of states, spin-polarised): 54 to 62 s each on 16 vCPUs (AMD EPYC).", "Of these, the runs added for the analysis of the shells (methods run: r²SCAN+U) used 17 vCPU-minutes.", "Of these, the runs added for the analysis of the band edges (methods run: r²SCAN+U) used 14 vCPU-minutes.", "A calculation may also rest on runs that weren't added for it."]}}